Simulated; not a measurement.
{"formula": "MnC10O2N8H8", "space_group": "P-1", "property": "dielectric response", "method": {"name": "r²SCAN+rVV10 finite displacements for the vibrations and the Born charges, by forces and Berry phases, and HSE06 perturbation theory for the electronic permittivity, at 0 K, in its magnetic order", "program": "dft", "known_error": "In our tests of this method on magnetic insulators in which HSE06 gave a value, most of them with a U, the electronic permittivity was typically 5% from the measured one (12 crystals, whose mean errors reached 10%), and the static one typically 7% (15, many measured at room temperature, whose mean errors reached 21%), but no tested crystal was molecular or hydrogen-bonded or was made of layers or chains."}, "notes": ["Perturbation theory here doesn't take r²SCAN with spin, so the electronic permittivity is HSE06's, on the same structure.", "Harmonic stretches of bonds to H lie several per cent above the real ones.", "Any group that turns in the real crystal, and would add to the static permittivity, is held here in one orientation.", "The indices and the reflectance, at normal incidence, hold well below the gap and above the vibrations, and the polarisability is by Clausius and Mossotti's relation. A single permittivity is a mean over directions, and the single index and the reflectance follow from the mean electronic permittivity. The principal indices are listed lowest first, and the birefringence is their spread.", "Tensors have x along a and y in the plane of a and b, and a Born tensor is that of the atom at its site's listed position, with a row for each direction of the field. An element's sites are numbered in the structure's order.", "The listed frequencies are harmonic, at Γ and transverse, with each degenerate set given once. Stability away from Γ wasn't calculated.", "The remaining notes are on the crystal's structure and ground state.", "Without a U, the gap in r²SCAN+rVV10 of a compound with moments on an open d shell can be several times too narrow.", "r²SCAN+rVV10 can choose the wrong magnetic order, or give one to a crystal that really has none."], "caution": "Some of these results are doubtful; see the notes after them.", "values": {"static_permittivity": 4.33, "electronic_permittivity": 3.01, "ionic_permittivity": 1.31, "refractive_index": 1.74, "principal_refractive_indices": [1.483, 1.649, 2.031], "birefringence": 0.548, "reflectance_below_the_gap": 0.072, "electronic_polarisability_Å3_per_formula_unit": 29.6, "static_permittivity_tensor": [[3.28, -0.39, 0.54], [-0.39, 3.57, -0.21], [0.54, -0.21, 6.14]], "electronic_permittivity_tensor": [[2.46, -0.26, 0.27], [-0.26, 2.51, -0.03], [0.27, -0.03, 4.08]], "born_charges_e": [{"site": "Mn", "mean": 2.78, "tensor": [[1.96, -0.34, 0.35], [-0.03, 2.51, 0.18], [0.21, -0.25, 3.87]]}, {"site": "C1", "mean": 0.16, "tensor": [[-0.07, 0.05, -0.43], [0.26, 0.06, 0.33], [-0.88, 0.39, 0.5]]}, {"site": "C2", "mean": -0.03, "tensor": [[0.11, -0.06, 0.19], [-0.11, 0.16, -0.13], [0.27, -0.3, -0.36]]}, {"site": "C3", "mean": 1.22, "tensor": [[0.36, -0.06, -0.36], [-0.2, 1.01, 1.26], [-0.52, 1.39, 2.29]]}, {"site": "C4", "mean": -0.12, "tensor": [[0.08, -0.09, 0.19], [-0.08, -0.01, -0.17], [0.04, -0.04, -0.42]]}, {"site": "C5", "mean": 1.18, "tensor": [[0.62, 0.03, 0.94], [0.17, 0.27, 0.14], [0.86, -0.2, 2.65]]}, {"site": "O", "mean": -1.49, "tensor": [[-0.76, 0.14, -0.62], [0.28, -0.9, 0.82], [-0.9, 0.53, -2.8]]}, {"site": "N1", "mean": 0.9, "tensor": [[0.39, -0.11, 0.63], [-0.53, 0.11, -0.82], [1.36, -0.34, 2.19]]}, {"site": "N2", "mean": -1.14, "tensor": [[-0.61, 0.15, 0.12], [0.19, -0.99, -0.58], [0.27, -0.6, -1.82]]}, {"site": "N3", "mean": -1.07, "tensor": [[-0.84, -0.06, -0.44], [-0.11, -0.64, -0.13], [-0.55, -0.01, -1.73]]}, {"site": "N4", "mean": -1.55, "tensor": [[-0.8, 0.14, -0.41], [0.15, -0.81, -0.87], [-0.26, -0.74, -3.04]]}, {"site": "H1", "mean": 0.16, "tensor": [[0.04, 0.06, 0.07], [0.03, 0.12, 0.01], [0.1, 0.02, 0.32]]}, {"site": "H2", "mean": 0.05, "tensor": [[0.02, 0.09, -0.07], [0.07, 0.06, 0.04], [-0.01, -0.01, 0.06]]}, {"site": "H3", "mean": 0.22, "tensor": [[0.37, -0.09, -0.04], [-0.12, 0.24, -0.02], [0.01, 0.01, 0.05]]}, {"site": "H4", "mean": 0.11, "tensor": [[0.1, -0.01, 0.05], [0.01, 0.05, 0.03], [0.1, 0.03, 0.18]]}], "infrared_active_frequencies_cm-1": [75, 84, 109, 139, 153, 159, 186, 197, 203, 209, 222, 291, 306, 320, 401, 477, 508, 519, 549, 631, 659, 727, 885, 904, 951, 1026, 1058, 1199, 1244, 1302, 1382, 1409, 1419, 1447, 1475, 1560, 2246, 2282, 3023, 3087, 3140, 3207], "permittivity_that_each_adds": [0.01, 0.05, 0.02, 0.01, 0.1, 0.05, 0.25, 0.03, 0.01, 0.18, 0.12, 0.14, 0.04, 0.05, 0.03, 0.0, 0.03, 0.0, 0.0, 0.0, 0.01, 0.03, 0.0, 0.0, 0.0, 0.01, 0.0, 0.04, 0.0, 0.01, 0.01, 0.0, 0.01, 0.0, 0.01, 0.0, 0.05, 0.01, 0.0, 0.0, 0.0, 0.0], "other_optical_frequencies_cm-1": [55, 65, 101, 134, 137, 163, 177, 183, 209, 224, 255, 302, 328, 430, 469, 515, 522, 540, 544, 628, 663, 710, 783, 893, 953, 1033, 1051, 1156, 1286, 1343, 1410, 1414, 1443, 1455, 1503, 1668, 2220, 2289, 3024, 3088, 3139, 3209], "highest_polar_longitudinal_frequency_cm-1": 3210}, "structure": {"cell": {"a": 6.227, "b": 7.045, "c": 7.578, "alpha": 70.08, "beta": 81.09, "gamma": 89.63}, "sites": [["Mn", "1a", 0, 0, 0], ["C", "2i", 0.136, 0.488, 0.3414], ["C", "2i", 0.1798, 0.3936, 0.522], ["C", "2i", 0.2569, 0.8792, 0.6408], ["C", "2i", 0.2786, 0.4841, 0.1678], ["C", "2i", 0.289, 0.915, 0.3266], ["O", "2i", 0.0968, 0.3122, 0.846], ["N", "2i", 0.0483, 0.4049, 0.6781], ["N", "2i", 0.1979, 0.9095, 0.7824], ["N", "2i", 0.2563, 0.977, 0.1695], ["N", "2i", 0.3382, 0.8319, 0.4947], ["H", "2i", 0.1881, 0.4283, 0.0813], ["H", "2i", 0.4136, 0.3879, 0.2064], ["H", "2i", 0.3234, 0.3082, 0.5487], ["H", "2i", 0.342, 0.6373, 0.081]], "relaxed_in": "r²SCAN+rVV10", "starting_structure": "a measured one from the Crystallography Open Database"}, "ground_state": {"method": "r²SCAN+rVV10", "program": "dft", "energy_above_hull_meV_per_atom": 371, "magnetic_order": "antiferromagnetic"}, "notes_on_the_results": {"notes": ["Light that passes straight through the layers has indices of 1.573 and 2.031, which differ by 0.458.", "For a field straight across the layers the static permittivity is 3.19. Of the 1.31 that the ions add to the mean permittivity, 0.25 comes from the vibration at 186 cm⁻¹ (kinetic energy 37% N, 33% Mn and 23% C), 0.18 from that at 209 cm⁻¹ (40% Mn, 30% N, 19% C and 10% H) and 0.14 from that at 291 cm⁻¹ (48% N, 32% Mn and 18% C). The polar vibrations' mean frequency, weighted by what each adds and taken over inverse squares, is 197 cm⁻¹. That leaves out those under 84 cm⁻¹, which together add only 0.01.", "The lowest optical vibration's kinetic energy is 49% N and 38% C, and the highest one's 91% H.", "Where the gap without exact exchange is narrow or closed, as it is here, HSE06's electronic permittivity can be far off.", "The structure's symmetry forbids piezoelectricity.", "For comparison, the crystal was relaxed again and calculated wholly in PBEsol, with a U of 3.9 eV on Mn, without dispersion forces. Its volume there is 20.9% larger. Its gap on the k-mesh is then 2.20 eV. That gives a mean electronic permittivity of 2.74 and a static one of 4.12, with the lowest vibration at 46 cm⁻¹. That relaxation, and any run in PBEsol with phonons or Berry phases, count in this record's times, but not in its values.", "The remaining notes are on the crystal's structure and ground state.", "Its volume ends 7% smaller than in the measured structure from which it began. The calculation leaves out thermal and zero-point expansion."]}, "run_times": {"this_property": ["r²SCAN+rVV10 finite-difference Γ-point phonons with their ground state (58 atoms, 32 k-points, spin-polarised): 38 min on 16 vCPUs (AMD EPYC).", "r²SCAN+rVV10 single point with Berry-phase polarisation, 88 runs (58 atoms, 40 k-points, spin-polarised): 19 to 66 s each on 16 vCPUs (AMD EPYC), summing to 66 min.", "HSE06 single point (58 atoms, 9 k-points, spin-polarised): 43 s on 16 vCPUs (AMD EPYC).", "HSE06 DFPT permittivity and Born charges with their ground state (58 atoms, 9 k-points, further k-points of its own for the field's response, spin-polarised): 11 min on 32 vCPUs (AMD EPYC).", "PBEsol+U single point (58 atoms, 24 k-points, spin-polarised): 14 s on 16 vCPUs (AMD EPYC).", "PBEsol+U relaxation, 3 runs (58 atoms, spin-polarised): from 17 s (18 k-points, 2 steps) to 2.0 min (24 k-points, 19 steps) on 16 vCPUs (AMD EPYC), summing to 3.2 min.", "PBEsol+U single point with band energies, 3 runs (58 atoms, 75 k-points, spin-polarised): from 47 s (bands at 30 k-points) to 2.0 min (bands at 96 k-points) on 16 vCPUs (AMD EPYC), summing to 4.0 min.", "PBEsol+U DFPT Γ-point phonons, permittivity and Born charges with their ground state (58 atoms, 24 k-points, further k-points of its own for the field's response, spin-polarised): 6.6 min on 16 vCPUs (AMD EPYC).", "Together these used 37 vCPU-hours."]}}